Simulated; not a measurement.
{"formula": "Sc4ZrIr5", "space_group": "P4/mmm", "property": "plasma frequency and Fermi velocity", "method": {"name": "r²SCAN", "program": "The DFT code and BoltzTraP2 26.3.1", "known_error": "In our tests on 28 metals, its plasma frequencies missed the measured ones by 13% in the median and were mostly too high, most of all in the magnets Fe and FeSn, at 1.7 and 2.6 times the measured."}, "notes": ["BoltzTraP2 interpolated the bands from 2024 irreducible k-points. The sums over the Fermi surface are at 300 K, without spin–orbit coupling. The plasma frequency is Drude's, unscreened. All electrons are taken to have one mean free path λ, which isn't calculated. Correlations that make electrons heavier are left out."], "values": {"plasma_frequency_eV": 4.96, "rms_fermi_velocity_1e5_m_per_s": 6.69, "resistivity_times_mean_free_path_1e-16_ohm_m2": 14.8, "lowest_plasma_frequency_eV": 3.54, "highest_plasma_frequency_eV": 6.99, "resistivity_times_mean_free_path_along_best_axis_1e-16_ohm_m2": 7.91, "resistivity_times_mean_free_path_along_worst_axis_1e-16_ohm_m2": 26.0}, "structure": {"cell": {"a": 3.16, "c": 16.875}, "sites": [["Sc", "2g", 0, 0, 0.206], ["Sc", "2g", 0, 0, 0.4021], ["Zr", "1a", 0, 0, 0], ["Ir", "1d", 0.5, 0.5, 0.5], ["Ir", "2h", 0.5, 0.5, 0.1031], ["Ir", "2h", 0.5, 0.5, 0.3031]], "relaxed_in": "r²SCAN", "starting_structure": "a calculated one from the Alexandria database"}, "ground_state": {"method": "r²SCAN", "program": "dft", "energy_above_hull_meV_per_atom": 22, "magnetic_order": "none"}, "notes_on_the_results": {"notes": ["The plasma frequency is 3.54 eV in the ab plane and 6.99 along c, with a root mean square of 4.96. On their own k-mesh, these sums have 0.35 states per eV and atom at the Fermi level.", "The resistivity times λ is 26.0 × 10⁻¹⁶ Ω m² in the ab plane and 7.91 along c, with a harmonic mean of 14.8."]}, "run_times": {"this_property": ["r²SCAN single point with band energies (10 atoms, 324 k-points, bands at 63 k-points): 19 s on 4 vCPUs (AMD EPYC).", "r²SCAN single point with band energies, 9 runs (10 atoms, 324 k-points): from 7 s (bands at 144 k-points) to 24 s (bands at 1,012 k-points) on 16 vCPUs, summing to 2.4 min.", "BoltzTraP2, band interpolation and Boltzmann transport, 5 runs (10 atoms, 11 bands): from 16 s (144 irreducible k-points) to 64 s (2,024 irreducible k-points) on 4 vCPUs (AMD EPYC), summing to 2.4 min.", "Together these used 49 vCPU-minutes."]}}